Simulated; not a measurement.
{"what": "Modifying a surface, as before an etch: H replaced by I, on Ge(111), with one H on each top Ge atom", "coverage": "6 exchanges in the cell, which is 4.8 per nm², or 2/3 for each (1×1) cell of the unreconstructed face", "series": "The coverage changes, through 1, 3, 6 and 9 in the cell.", "method": "Plane-wave PAW DFT in our DFT code, with a smooth cutoff centred on 570 eV, a Γ-centred 3×3 mesh, a dipole correction, and Gaussian smearing of 0.02 eV, extrapolated to zero. Slabs and gases were relaxed in r²SCAN+rVV10. RPBE, rev-vdW-DF2 and HSE06 are single points on the r²SCAN+rVV10 structures and lattice, and of those only rev-vdW-DF2 has dispersion. The cell keeps the untreated lattice, so a modified layer can be strained. Energies have no zero-point, thermal or spin–orbit terms, and none is a barrier. Each slab's energy had a search for lower electronic states, spin-polarised ones included (a lighter one in HSE06). Each gas is the lowest of a few shapes, in each functional's own lowest spin, which needn't be the measured ground state.", "starting_surface": "Ge₅₄H₁₈, over 124.7 Å². The slab was cut from the bulk crystal, with 3 bilayers and an H-capped back. The lowest bilayer and its H are held.", "search": "Basin hopping with short anneals, on the learned potentials PET-MAD-XS and PET-MAD-S (1.6), which have no spin, tried 7,813 structures, with the added atoms on the surface, in its bonds and beneath it. The lowest structures on like materials, at a lower coverage (repeated at other sites) and with other added elements were also tried here, first on a learned potential. The surface's own atoms could move, but none was added or lost beyond the exchange, which fixes only the net composition. A structure didn't count if a molecule had come off (but for a hydride that hydrogen bonds hold), if two like added atoms had bonded, if one lay among the held atoms, or if it stood over 6 Å above the starting top. DFT calculated 16 of them and relaxed 6, with PET-MAD-S choosing the optimiser's steps. The lowest in this cell needn't be the real surface's form, nor one that it can reach.", "known_errors": "This kind's check against measurements passed for structures, and missed for energies and levels. In r²SCAN+rVV10, 25 bond lengths of adatoms on metals, Si and Ge were off by a mean 1.3% (0.03 Å), and the commonest site was right in all 30 layers, though for I on Ni(100) the lowest structure was a rebuilt one, and not the measured overlayer. It overbound H, O, Cl and I on metals by a mean 12% of the bond to the free atom (0.41 eV in 14 cases, against a mark of 8%), and by 28% in the four with a halogen. On those 14, rev-vdW-DF2 erred by 12% and RPBE by 5%. They take the lowest calculated coverage, which can be below the measured one. In r²SCAN+rVV10, eight changes of a work function, ionisation energy or electron affinity were off by a mean 38% (0.51 eV, against a mark of 25%), and 11 of 12 measured signs were right. The largest error was 87% (2.6 eV), for O on diamond, where the search found a rebuilt layer that the real surface needn't have. No binding energy was checked on a semiconductor. Against nine measured enthalpies of reactions among main-group gases, the bare electronic energies were off by a mean 2% (0.16 eV) in r²SCAN+rVV10, 8% in RPBE, 5% in rev-vdW-DF2 and 2% in HSE06. Against four of tungsten's fluorides, which also lack spin–orbit coupling, r²SCAN+rVV10 overbound by a mean 7% (0.9 eV). Removal energies haven't been checked against measurements, and aren't etch rates. They can jump by several eV between coverages, with how well the hole heals. Of about 1,600 whose remaining atoms another calculation also reached, a fifth were over 10% lower with the rest in its lowest known form. RPBE's removal energies can be far below the others'. In one test each on Si, TiN and HfO₂, relaxing the slabs in RPBE at its own volume raised them by 1, 5 and 19% (up to 0.65 eV), which closed under a fifth of that difference. A second search, twice as hard and from another seed, ended over 0.05 eV a cell above or below the first in 3 of 78 plain overlayers, and in 33 of 76 rebuilt layers. Those 33 differed by a median 3% of the mean reaction energy (0.04 eV), and four by over 10%. On the same structures and one k-point, VASP differed from our DFT code by a mean 0.7% in both 173 reaction energies (0.01 eV) and 100 removal energies (0.03 eV).", "lowest_structure_in_r²SCAN+rVV10": "The added atoms lie on the surface, and break none of its back bonds.", "reaction_energies_eV (negative is downhill)": [{"reaction": "H(surface) + HI(g) → I(surface) + H₂(g)", "mean_from_the_starting_surface": {"r²SCAN+rVV10": -0.94, "RPBE": -0.56, "rev-vdW-DF2": -0.95, "HSE06": -0.65}, "methods_on_its_sign": "they agree", "mean_from_3_to_6_in_the_cell": {"r²SCAN+rVV10": -0.82, "RPBE": -0.35, "rev-vdW-DF2": -0.82, "HSE06": -0.5}}, {"reaction": "H(surface) + 1/2 I₂(g) → I(surface) + 1/2 H₂(g)", "mean_from_the_starting_surface": {"r²SCAN+rVV10": -0.99, "RPBE": -0.6, "rev-vdW-DF2": -0.96, "HSE06": -0.73}, "methods_on_its_sign": "they agree"}], "taking_off_an_atom": {"about": "The energy to take one atom of the surface into the gas, alone or with ligands from within 5 Å. PET-MAD-S ranked up to 12 unlike atoms that have enough within that reach, mostly with only their own and the nearest others, and DFT relaxed what the easiest of those left behind. That had no further search, so each value is an upper bound on its reaction's energy in this cell. A lone atom was taken from a modified site. Bonds and moves are net changes, since a like atom can drop into the hole. Only these products were tried.", "from_this_surface": [{"leaves_as": "GeI(g)", "its_unpaired_electrons_in_r²SCAN+rVV10": 1, "energy_eV": {"r²SCAN+rVV10": 4.79, "RPBE": 2.63, "rev-vdW-DF2": 3.64, "HSE06": 4.5}, "methods_on_the_sign": "they agree", "bonds_cut": {"Ge–Ge": 3}, "its_ligands": "It had 1 of its 1 ligand already.", "atoms_tried": 6, "largest_move_of_the_rest_Å": 0.4, "doubts": ["Some of these results are doubtful; see the notes after them."], "notes_on_the_results": {"doubts": ["It has little or no gap in r²SCAN+rVV10, and the mesh was chosen for a slab with one."]}}, {"leaves_as": "GeI₂(g)", "its_unpaired_electrons_in_r²SCAN+rVV10": 0, "energy_eV": {"r²SCAN+rVV10": 4.31, "RPBE": 1.75, "rev-vdW-DF2": 3.07, "HSE06": 3.69}, "methods_on_the_sign": "they agree", "bonds_cut": {"Ge–Ge": 3, "Ge–I": 1}, "its_ligands": "It had 1 of its 2 ligands, and took 1 from other atoms.", "atoms_tried": 5, "largest_move_of_the_rest_Å": 0.55, "doubts": ["Some of these results are doubtful; see the notes after them."], "notes_on_the_results": {"doubts": ["It has little or no gap in r²SCAN+rVV10, and the mesh was chosen for a slab with one."]}}, {"leaves_as": "GeI₄(g)", "its_unpaired_electrons_in_r²SCAN+rVV10": 0, "energy_eV": {"r²SCAN+rVV10": 5.78, "RPBE": 2.66, "rev-vdW-DF2": 4.54, "HSE06": 4.78}, "methods_on_the_sign": "they agree", "bonds_cut": {"Ge–Ge": 3, "Ge–I": 3}, "its_ligands": "It had 1 of its 4 ligands, and took 3 from other atoms.", "atoms_tried": 3, "largest_move_of_the_rest_Å": 0.64, "doubts": ["Some of these results are doubtful; see the notes after them."], "notes_on_the_results": {"doubts": ["It has little or no gap in r²SCAN+rVV10, and the mesh was chosen for a slab with one."]}}], "from_the_starting_surface": [{"leaves_as": "GeH(g)", "its_unpaired_electrons_in_r²SCAN+rVV10": 1, "energy_eV": {"r²SCAN+rVV10": 5.63, "RPBE": 4.2, "rev-vdW-DF2": 4.74, "HSE06": 5.51}, "methods_on_the_sign": "they agree", "bonds_cut": {"Ge–Ge": 3}, "its_ligands": "It had 1 of its 1 ligand already.", "atoms_tried": 2, "largest_move_of_the_rest_Å": 0.19, "doubts": ["Some of these results are doubtful; see the notes after them."], "notes_on_the_results": {"doubts": ["It has little or no gap in r²SCAN+rVV10, and the mesh was chosen for a slab with one."]}}]}, "the_modified_layer": {"about": "All in r²SCAN+rVV10, as means over each group. For the surface's own atoms, two numbers are the values before and after the modification. Bonds are judged by distance. A back bond joins two of the starting surface's atoms, other than H and terminal groups, and counts as broken once it's 25% longer or another atom has gone into it. ICOHP (more negative for a stronger covalent bond, and not a bond energy) and the bond order ICOBI come from our DFT code's own, still provisional projection, and compare only between bonds of the same elements. Bader's charges are left out where their basins are in doubt. Löwdin's depend on the projection, and show only trends.", "added_atoms": [{"atoms": "6 I, bonded to 1 Ge", "height_over_those_Å": 2.53, "Bader_charge_e": -0.31, "Löwdin_charge_e": -0.07, "I–Ge": {"length_Å": 2.535, "ICOHP_eV": -5.0, "ICOBI": 0.94}}], "lowest_and_highest_added_atom_over_the_starting_top_Å": [0.95, 0.97], "mean_distance_to_the_nearest_like_added_atom_Å": {"I": 4.0}, "the_surface's_atoms": [{"atoms": "6 Ge, bonded to 1 I of the added atoms", "rise_Å": -0.02, "Bader_charge_e": [0.31, 0.26], "change_of_Löwdin_charge_e": 0.05, "back_bonds_an_atom": {"before": 3.0, "kept": 3.0}, "kept_back_bonds": {"to": "Ge", "length_Å": [2.438, 2.441], "ICOHP_eV": [-5.29, -5.24], "ICOBI": [0.904, 0.871]}}], "broken_back_bonds_in_the_cell": 0}, "levels_eV": {"about": "The edges are the highest filled and lowest empty levels on the mesh, from the vacuum over the top face. The whole slab's are often states of its untreated back. They are a thin slab's, which may be surface states, and aren't the bulk's ionisation energy or electron affinity.", "edges": {"r²SCAN+rVV10": {"before": {"whole_slab": [-4.54, -3.73]}, "after": {"whole_slab": [-5.16, -4.5]}}, "HSE06": {"before": {"whole_slab": [-4.7, -3.52]}, "after": {"whole_slab": [-5.39, -4.33]}}}, "rise_of_the_vacuum_level_over_the_held_atoms'_potential": {"r²SCAN+rVV10": 0.76, "RPBE": 0.67, "rev-vdW-DF2": 0.67, "HSE06": 0.8}}, "other_structures": {"others_that_r²SCAN+rVV10_relaxed_to_within_0.01_to_0.2_eV_a_cell": 3, "some_with_other_sites_or_bonds (which needn't be the next lowest)": [{"r²SCAN+rVV10_energy_above_this_one_eV_a_cell": 0.41, "added_atoms": "6 I bonded to 1 Ge. Broken bonds of the surface's own: 9. New ones: 9."}]}, "structure": {"about": "Relaxed in r²SCAN+rVV10, in Cartesian Å, and without its 45 deepest atoms.", "cell": [[12.0, 0.0, 0.0], [-6.0, 10.392, 0.0], [0.0, 0.0, 30.0]], "added": ["I -0.22 7.05 13.35", "I 9.78 3.59 13.35", "I 7.78 0.13 13.35", "I 2.22 3.34 13.33", "I -5.78 10.26 13.33", "I 4.22 6.80 13.33"], "others": ["H 7.99 6.93 12.40", "H 3.99 0.01 12.40", "H 5.99 3.47 12.40", "Ge 6.00 3.46 10.86", "Ge -4.00 6.93 10.86", "Ge -2.00 10.39 10.86", "Ge -0.03 6.94 10.82", "Ge 9.97 3.48 10.82", "Ge 7.97 0.02 10.82", "Ge 2.02 3.45 10.80", "Ge 4.02 6.91 10.80", "Ge -5.98 10.38 10.80", "Ge 2.00 8.08 10.08", "Ge 0.00 4.62 10.08", "Ge 10.00 1.15 10.08", "Ge 5.97 1.17 10.04", "Ge 7.97 4.64 10.04", "Ge -2.03 8.10 10.04", "Ge 2.03 1.14 10.02", "Ge 4.03 4.60 10.02", "Ge 6.03 8.07 10.02"]}, "beyond_DFT": {"method": "The RPA is exact exchange and the random-phase approximation's correlation on PBEsol's orbitals, in our DFT code, as single points without spin on the r²SCAN+rVV10 structures, and rSE adds renormalised single excitations. The slabs have one shifted k-point, or 2×2 where that needed a large correction, and 10 Å or more of vacuum, and the response a cutoff of 200 eV, with our DFT code's own corrections for the mesh and that cutoff. A 2×2 mesh moved three such energies by at most 2%, and six with large corrections by 1 to 22% (about 0.02 eV at most). 400 eV moved three on Si(100) by about 1%. These values haven't been checked against measurements.", "k_mesh": "1×1", "reaction": "H(surface) + HI(g) → I(surface) + H₂(g)", "mean_from_the_starting_surface_eV": {"RPA": -0.98, "RPA+rSE": -1.02}}, "run_times": ["r²SCAN+rVV10 relaxation of the starting surface in our DFT code, with other functionals' single points (72 atoms): 608 s on 16 vCPUs (AMD EPYC).", "r²SCAN+rVV10 relaxations of a gas in our DFT code, with other functionals' single points, 7 runs (2 to 5 atoms): 29 to 588 s each on 8 vCPUs (AMD EPYC).", "relaxations with the treatment undone, on the learned potential PET-MAD-S (1.6): 39 s on 16 vCPUs (AMD EPYC).", "r²SCAN+rVV10 relaxations of the surfaces that products leave behind, in our DFT code, with other functionals' single points, 2 runs (69 to 70 atoms): 3,005 to 10,416 s each on 16 vCPUs (AMD EPYC).", "HSE06 single points in our DFT code, from r²SCAN+rVV10's states, 2 runs (70 atoms): 98 to 185 s each on one H200.", "a look for atoms to remove, on the learned potential PET-MAD-S (1.6), 2 runs: 20 to 22 s each on 16 vCPUs (AMD EPYC, Intel Xeon).", "basin hopping on the learned potentials PET-MAD-XS and PET-MAD-S (1.6), 2 runs (72 atoms): 681 to 974 s each on 16 vCPUs (AMD EPYC).", "r²SCAN+rVV10 relaxations of a coverage's candidates in our DFT code, with other functionals' single points (72 atoms): 1,766 s on 16 vCPUs (AMD EPYC).", "relaxations with a learned potential, and not DFT, 4 runs (72 atoms): 1 s each on one shared H100.", "the RPA on PBEsol's orbitals, in our DFT code, 3 runs (2 to 72 atoms): 12 to 50 s each on one H200.", "the RPA on PBEsol's orbitals, in our DFT code (2 atoms): 11 s on one H100."]}